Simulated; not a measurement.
{"formula": "Ac2UNpN6", "space_group": "Fm-3m", "property": "band gap", "method": {"name": "HSE06, without phonons or spin–orbit coupling", "program": "dft", "known_error": "We have no test on such magnets, and in our tests on four magnetic dioxides of actinides HSE06 missed the measured gap by 0.3 eV on average."}, "notes": ["HSE06 with spin–orbit coupling isn't set up here for magnets.", "The remaining notes are on the crystal's structure and ground state.", "A partly filled 5f shell has several states in r²SCAN, and a calculation can end in one that is up to 0.1 eV per atom above the lowest, with another gap and another ranking of the magnetic orders. In our tests against measurement, r²SCAN bound U₂N₃ too strongly, by 0.12 to 0.15 eV per atom, though it had UN's formation energy right.", "The ground state's moments on neptunium are the spins alone, without the orbital moments that spin–orbit coupling brings. The real moments on neptunium, and their order, may be quite different, or they may vanish.", "r²SCAN puts the filled 5f levels of neptunium too high and the empty ones too low, so the real gap may be much wider than r²SCAN's.", "The ground state's two gaps alone don't show whether spin–orbit coupling has inverted the bands.", "r²SCAN can choose the wrong magnetic order, or give one to a crystal that really has none."], "caution": "The crystal's structure or ground state is in some doubt; see the notes after the results.", "values": {"band_gap_eV": 1.66, "gap_type": "direct", "valence_top_at": "Γ", "conduction_bottom_at": "Γ", "least_direct_gap_eV": 1.66, "band_gap_with_spin_orbit_eV": null}, "structure": {"cell": {"a": 8.579}, "sites": [["Ac", "8c", 0.25, 0.25, 0.25], ["U", "4a", 0, 0, 0], ["Np", "4b", 0.5, 0.5, 0.5], ["N", "24e", 0.2507, 0, 0]], "relaxed_in": "r²SCAN", "starting_structure": "a calculated one from the Alexandria database"}, "ground_state": {"method": "r²SCAN", "program": "dft", "energy_above_hull_meV_per_atom": 43, "band_gap_eV": 1.03, "band_gap_with_spin_orbit_eV": 0.34, "magnetic_order": "ferromagnetic", "kind_of_order_is_decided_in_this_method": false}, "notes_on_the_results": {"notes": ["Both edges belong to the majority spin.", "Spin–orbit coupling, which is left out, splits the 5f bands of uranium and neptunium, and may change this gap markedly.", "The remaining notes are on the crystal's structure and ground state.", "The magnetic order is undecided, since the lowest states are too close to rank with confidence.", "The gap depends on the order: in r²SCAN and on the same k-points, another state, with opposed spins and no net moment, has a gap that is 0.16 eV wider."]}, "run_times": {"this_property": ["HSE06 single point with band energies, 2 runs (10 atoms, 4×4×4 k-mesh, bands at 2 k-points, spin-polarised): 2.8 to 3.7 min each on 16 vCPUs (Intel Xeon).", "PBEsol+U single point, 2 runs (10 atoms, 16 k-points, spin-polarised): 7 to 8 s each on 4 vCPUs (Intel Xeon).", "PBEsol+U search for the lowest filling of the orbitals (10 atoms, 16 k-points, spin-polarised, light settings): 21 s on 4 vCPUs (Intel Xeon).", "Together these used 1.8 vCPU-hours."]}}